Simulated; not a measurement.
{"material": "amorphous Sb₁₃Ga₁₂Se₄₇.₂Te₂₇.₈", "family": "chalcogenide glasses", "design": {"Ge": 0, "As": 0, "Sb": 13, "Si": 0, "Ga": 12, "chalcogens": {"Se": 63, "Te": 37}}, "nominal_atomic_percent": {"Sb": 13, "Ga": 12, "Se": 47.25, "Te": 27.75}, "method": "One small cell of this glass, which a learned potential quenched from the melt. r²SCAN-D3 in the DFT code relaxed the atoms without spin, in a cell whose volume the potential had set, and HSE06 was run on the result. A gap lies between a cell's highest filled and lowest empty levels at Γ. The gap without tail states leaves about four orbitals per hundred atoms out of each band. The formation energy is from the elements' crystals, with no correction. The quench is many orders of magnitude faster than any real melt's, and the glass has no hydrogen or pores, so a deposited film may be denser or lighter. This composition may crystallise or unmix when it is really melted. In tests r²SCAN-D3 lowered the potential's resting cells by 20 to 75 meV/atom, so the potential's structures are approximate. No glass with Sb and without Ge was compared with measurements. In such selenides this potential has given Sb four Se at 2.72 Å, where measured Ge–Ga–Sb–Se glasses have three at 2.58 Å, so this network may be its artefact.", "check_against_measurements": "None of these values has been checked against measurements.", "atoms_in_the_cell": {"Ga": 10, "Sb": 10, "Se": 38, "Te": 22}, "shows_crystalline_order": false, "formation_energy_ev_per_atom": -0.197, "relaxation": {"converged": true, "steps": 34, "energy_change_ev": -2.601, "largest_force_left_ev_per_angstrom": 0.043}, "structure_from_the_learned_potential": {"cubic_cell_side_angstrom": 13.55, "positions_angstrom": {"Ga": [[11.265, 0.223, 6.189], [5.901, 11.697, 9.756], [11.435, 3.746, 5.098], [6.686, 2.107, 2.688], [13.483, 0.927, 4.073], [10.62, 3.368, 7.959], [3.552, 11.775, 12.603], [3.339, 0.631, 10.161], [3.254, 2.174, 3.712], [9.192, 6.229, 9.802]], "Sb": [[8.896, 7.67, 2.556], [5.596, 9.069, 2.759], [13.302, 10.761, 4.681], [9.467, 12.76, 10.437], [4.816, 13.51, 6.131], [11.484, 10.0, 11.436], [11.709, 11.921, 1.248], [5.804, 5.283, 12.705], [10.676, 6.914, 6.252], [0.702, 6.333, 5.377]], "Se": [[9.261, 4.444, 6.192], [8.854, 8.311, 5.079], [11.923, 5.679, 3.78], [10.381, 11.575, 5.672], [13.003, 8.466, 6.343], [9.439, 11.203, 12.612], [6.968, 5.656, 9.055], [2.253, 12.119, 10.637], [10.413, 4.206, 10.163], [2.345, 10.189, 5.081], [6.483, 6.641, 2.592], [5.825, 11.35, 12.104], [6.629, 3.934, 10.61], [4.221, 8.571, 0.586], [9.909, 8.054, 8.487], [7.159, 0.174, 1.342], [13.235, 11.307, 12.837], [8.102, 11.115, 9.023], [3.255, 0.08, 0.581], [1.35, 5.941, 1.702], [11.642, 11.699, 9.496], [5.514, 0.458, 9.1], [2.557, 10.194, 0.632], [3.698, 13.38, 3.767], [1.012, 2.868, 3.284], [1.899, 2.221, 9.089], [0.107, 13.543, 6.292], [11.247, 5.106, 0.748], [7.822, 9.893, 1.702], [9.166, 7.238, 12.033], [0.407, 12.624, 2.559], [4.725, 3.333, 2.227], [11.066, 1.551, 4.068], [1.894, 7.535, 3.384], [8.57, 3.657, 2.574], [4.607, 10.133, 8.279], [12.813, 3.643, 7.042], [9.861, 1.107, 7.888]], "Te": [[13.255, 1.698, 10.255], [0.1, 6.347, 9.322], [5.076, 7.049, 5.966], [3.939, 1.899, 12.533], [2.562, 11.421, 7.344], [0.22, 1.851, 12.941], [8.362, 12.363, 4.247], [2.825, 6.691, 7.43], [3.249, 5.545, 11.531], [9.071, 3.902, 0.129], [12.43, 5.778, 11.979], [6.383, 11.083, 5.748], [6.87, 1.382, 12.665], [7.176, 1.507, 5.257], [3.622, 8.145, 10.626], [0.922, 8.852, 10.049], [0.502, 7.513, 13.421], [6.719, 7.898, 11.997], [3.532, 3.029, 6.26], [12.081, 9.265, 2.548], [5.892, 4.31, 5.779], [11.261, 1.179, 0.172]]}}, "structure_relaxed_by_dft": {"cubic_cell_side_angstrom": 13.55, "positions_angstrom": {"Ga": [[11.292, 0.033, 5.92], [5.936, 11.811, 9.821], [11.365, 3.614, 4.876], [6.804, 1.972, 2.706], [13.507, 0.971, 3.858], [10.894, 3.184, 7.891], [3.587, 12.015, 12.609], [3.544, 0.876, 10.106], [3.173, 2.197, 3.807], [9.046, 5.892, 9.727]], "Sb": [[8.818, 7.478, 2.387], [5.44, 8.978, 2.795], [0.001, 10.973, 4.999], [9.441, 12.644, 10.122], [4.645, 0.239, 6.223], [11.341, 10.003, 11.586], [11.56, 11.764, 1.668], [5.907, 5.366, 12.851], [10.468, 6.646, 6.205], [0.656, 6.864, 5.407]], "Se": [[9.326, 4.202, 6.182], [8.615, 7.898, 4.946], [11.615, 5.366, 3.22], [10.936, 11.339, 5.126], [13.031, 8.777, 6.637], [9.177, 11.096, 12.371], [6.834, 5.272, 8.958], [2.223, 12.528, 10.685], [10.63, 4.127, 10.045], [3.11, 10.516, 5.426], [6.27, 6.554, 2.395], [5.838, 11.456, 12.155], [6.547, 3.825, 10.768], [4.272, 8.839, 0.509], [9.519, 7.751, 8.286], [7.0, 0.055, 1.293], [12.855, 11.684, 12.943], [7.935, 11.064, 8.733], [3.318, 0.485, 0.431], [1.519, 6.668, 1.743], [11.591, 11.381, 9.399], [5.672, 0.536, 9.07], [2.614, 10.477, 0.71], [3.537, 13.438, 3.858], [1.048, 2.945, 3.202], [2.083, 2.602, 9.278], [0.208, 13.547, 6.148], [11.953, 4.119, 1.258], [7.814, 9.869, 1.988], [9.155, 6.822, 11.99], [0.364, 12.566, 2.496], [4.837, 3.394, 2.513], [11.083, 1.413, 3.861], [2.115, 8.041, 3.548], [8.537, 3.655, 2.412], [4.442, 10.168, 8.761], [12.934, 3.549, 6.678], [10.066, 0.884, 7.743]], "Te": [[13.394, 1.64, 9.924], [13.072, 7.043, 9.718], [5.043, 7.278, 6.197], [4.391, 2.1, 12.432], [2.57, 11.571, 7.763], [13.427, 1.969, 12.734], [7.647, 12.093, 4.222], [2.744, 6.514, 7.365], [3.146, 5.526, 12.209], [9.556, 3.374, 0.105], [12.685, 5.912, 12.301], [5.856, 10.903, 6.014], [7.253, 1.319, 12.68], [7.252, 1.191, 5.235], [3.728, 7.751, 10.62], [1.241, 8.984, 10.569], [0.033, 8.209, 0.236], [6.81, 7.872, 11.968], [3.856, 3.195, 6.317], [11.948, 9.009, 2.51], [5.698, 4.773, 4.915], [10.999, 0.8, 13.099]]}}, "run_times": ["a learned potential's quench at 0.5 K/ps in LAMMPS, 4 melts to a run, 4 runs (400 atoms): 4,925 to 5,523 s each on 4 vCPUs (AMD EPYC).", "a learned potential's quench of 6 small cells in LAMMPS (80 atoms): 211 s on 4 vCPUs (AMD EPYC).", "r²SCAN-D3 relaxation, 6 runs (79 to 81 atoms): 310 to 751 s each on 16 vCPUs (Intel Xeon).", "r²SCAN-D3 single point, 6 runs (79 to 81 atoms): 10 to 33 s each on 16 vCPUs (AMD EPYC, Intel Xeon).", "HSE06 single point, 6 runs (79 to 81 atoms): 41 to 75 s each on 16 vCPUs (Intel Xeon)."]}